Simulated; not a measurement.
{"formula": "Cu2Al2TeSe3", "space_group": "C2", "property": "point defect", "of": {"defect": "F on Se's site", "site": ["Se", "4c", 0.25, 0.2647, 0.746]}, "method": {"name": "HSE06 supercell at one k-point, with the atoms held where r²SCAN left them after a search in PBEsol, and corrected for its size", "program": "VASP 6.6.1, with our DFT code for the band gap and the permittivities, and pydefect 0.10.1 for the correction", "known_error": "Twenty donors' levels were 0.13 eV from measured ones on average, but the eight deeper than 0.1 eV were 0.3 off and the worst 1.2."}, "notes": ["Charges from +1 to −1 were calculated, in a supercell of 48 atoms whose images lie 10.7 Å apart. There, at one mean-value k-point, away from Γ, VASP relaxed twelve defect structures with PBEsol, and then, with r²SCAN, the best at each charge that the defect held. A relaxation stops, often at its first step in the second functional, once it is predicted to gain under 4 meV more in the first or 8 meV in the second, and that gain is counted. One that runs out of steps may have up to 50 meV left. The size correction (after Kumagai and Oba) uses a static permittivity of 9.1 to 9.6 by axis. Of two sites it is on the one that is lowest at a charge of +1, by 0.11 eV in PBEsol. Its other charges were started only there, and on another site its levels may differ.", "Only the nearest neighbours are listed, so longer bonds may be left out.", "The remaining notes are on the crystal's structure and ground state.", "r²SCAN puts Cu's and Ag's filled d levels too high, so such a compound's gap is typically 0.6 to 1.1 eV too narrow, and can close."], "values": {"host_band_gap_eV": 2.09, "stable_charges": [1, -1], "transition_levels": [{"charges": "+1/-1", "above_valence_band_eV": 1.48, "below_conduction_band_eV": 0.61}]}, "structure": {"cell": {"a": 12.59, "b": 5.707, "c": 5.71, "beta": 116.33}, "sites": [["Cu", "4c", 0.1308, 0, 0.8678], ["Al", "4c", 0.1294, 0.5241, 0.3908], ["Te", "2a", 0, 0.2559, 0], ["Se", "2b", 0, 0.7636, 0.5], ["Se", "4c", 0.25, 0.2647, 0.746]], "relaxed_in": "r²SCAN", "starting_structure": "a calculated one from the Open Quantum Materials Database"}, "ground_state": {"method": "r²SCAN", "program": "our DFT code", "energy_above_hull_meV_per_atom": 16, "magnetic_order": "none"}, "notes_on_the_results": {"notes": ["VASP then ran HSE06 on three of the defect's structures and on the perfect cell, with the atoms held. Those are the states that were stable in r²SCAN or might become so, and the hybrid hasn't tested any other charge. The valence-band top is the perfect cell's highest level, moved by r²SCAN's step from its k-point to the true top, and the gap of 2.1 eV is HSE06's by our DFT code. These values leave out spin–orbit coupling, which narrows the ground state's gap by 0.04 eV.", "As the Fermi level rises through the gap, the defect's charge goes from +1 to −1. (+1/−1) lies 1.48 eV above the valence-band top and 0.61 eV below the conduction-band bottom. It takes more than one electron at once (negative U), and there the charge 0 lies 0.28 eV higher.", "Counting from the valence-band top, the study from r²SCAN's energies, in the same gap, has (+1/−1) at 1.50 eV.", "At a charge of +1, it has 2 Al at 1.87 Å, where Se had 2 Al at 2.42 Å and 2 Cu at 2.44 Å (of which 2 Cu are now 3.92 Å away), and lies 1.1 Å off the site, and 2 Cu atoms have moved 0.7 Å away from the defect's site. At a charge of −1, it has 1 Al at 1.69 Å, where Se had 2 Al at 2.42 Å and 2 Cu at 2.44 Å (of which 2 Cu are now 3.15 Å away and 1 Al is now 2.68 Å away), and lies 1.0 Å off the site, and one Cu atom has moved 1.4 Å off its site."]}, "run_times": {"this_property": ["Our DFT code, r²SCAN single point (8 atoms, 48 k-points): 7 s on 4 vCPUs (Intel Xeon 6975P-C).", "Our DFT code, HSE06 single point with band energies (8 atoms, 75 k-points, bands at 2 k-points): 97 s on 16 vCPUs (AMD EPYC).", "Our DFT code, r²SCAN single point with band energies (8 atoms, 5×5×5 k-mesh, bands at 4 k-points): 20 s on 4 vCPUs (AMD EPYC).", "Our DFT code, r²SCAN DFPT Γ-point phonons, permittivity and Born charges with their ground state (8 atoms, 128 k-points, further k-points of its own for the field's response): 79 s on 16 vCPUs (AMD EPYC).", "pydefect, finite-size charge corrections, 15 runs: 2 to 3 s each on 4 vCPUs (AMD EPYC), summing to 38 s.", "Its runs, timed or not, include those on the perfect crystal, and the semilocal search for the defect's structures."]}}